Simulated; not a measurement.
{"formula": "C4H10Cl2N6O4Zn", "space_group": "P2_1/c", "property": "spin–orbit splittings at the band edges", "method": {"name": "r²SCAN with spin–orbit coupling", "program": "dft", "known_error": "In our tests on 11 semiconductors with no atom heavier than tellurium, r²SCAN's split-off energies were typically 5% under the measured ones (in Carrier and Wei, arXiv:cond-mat/0403409), while its gaps are usually too narrow, and its spin splittings have had only one test against measurement (Sakano et al., arXiv:1205.3005)."}, "notes": ["The bands, and so the gap, were made self-consistent with spin–orbit coupling, with no atom moved.", "The crystal has an inversion, which with time reversal keeps every level twofold, so no band's spins are split.", "Coordinates of k are in the reciprocal axes of the conventional cell.", "The remaining notes are on the crystal's structure and ground state.", "In a crystal of molecules, the gap in r²SCAN+rVV10 was typically 35 to 45% narrower than by G₀W₀ in our tests."], "structure": {"cell": {"a": 8.063, "b": 7.267, "c": 11.399, "beta": 126.57}, "sites": [["Zn", "2a", 0, 0, 0], ["C", "4e", 0.1585, 0.1624, 0.4498], ["C", "4e", 0.2334, 0.0482, 0.874], ["O", "4e", 0.0798, 0.2333, 0.5063], ["O", "4e", 0.1474, 0.5611, 0.4066], ["N", "4e", 0.1726, 0.5186, 0.9438], ["N", "4e", 0.2384, 0.2368, 0.8916], ["N", "4e", 0.3276, 0.5104, 0.3169], ["H", "4e", 0.102, 0.6002, 0.9743], ["H", "4e", 0.2295, 0.5746, 0.893], ["H", "4e", 0.2914, 0.1859, 0.3451], ["H", "4e", 0.3269, 0.6473, 0.2978], ["H", "4e", 0.4072, 0.0727, 0.7953], ["Cl", "4e", 0.3337, 0.556, 0.7445]], "relaxed_in": "r²SCAN+rVV10", "starting_structure": "a measured one from the Crystallography Open Database"}, "values": {"r²SCAN_gap_without_the_coupling_eV": 5.05, "r²SCAN_gap_with_the_coupling_eV": 5.04, "valence_top_at": "Γ", "conduction_bottom_at": "near k = (0.5, 0.37, 0)", "valence_spin_splitting_meV": 0, "valence_spin_splitting_coefficient_α_eV_Å": 0, "conduction_spin_splitting_meV": 0, "conduction_spin_splitting_coefficient_α_eV_Å": 0}, "ground_state": {"method": "r²SCAN+rVV10", "program": "dft", "energy_above_hull_meV_per_atom": 22, "magnetic_order": "none"}, "notes_on_the_results": {"notes": ["Without the coupling, neither edge is a threefold level that lies clear of the other bands, so no split-off energy is given."]}, "run_times": {"this_property": ["r²SCAN single point, 2 runs (54 atoms): 5 s (24 k-points) and 14 s (80 k-points) on 16 vCPUs (AMD EPYC).", "r²SCAN single point with band energies, 3 runs (54 atoms, 24 k-points): from 10 s (bands at 30 k-points) to 13 s (bands at 69 k-points) on 16 vCPUs (AMD EPYC), summing to 34 s.", "r²SCAN+SOC single point with band energies (54 atoms, 24 k-points, with a search for the band edges over many further k-points): 25 s on 16 vCPUs (AMD EPYC).", "Together these used 21 vCPU-minutes."]}}